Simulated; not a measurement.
{"formula": "Ag6V2O5(AsO4)2", "space_group": "C2/c", "property": "effective masses", "method": {"name": "r²SCAN without spin–orbit coupling or phonons, as the bare bands' conductivity masses, averaged over each edge's carriers at 300 K", "program": "The DFT code and BoltzTraP2 26.3.1"}, "notes": ["A carrier's mass is the harmonic mean over directions.", "The distance to the next band is the least at one k-point, among the states within 0.1 eV of the edge.", "A density-of-states mass gives the effective density of states at 300 K, and can lie under the conductivity mass where a band isn't parabolic.", "Coordinates of k are in the reciprocal axes of the conventional cell.", "The remaining notes are on the crystal's structure and ground state.", "r²SCAN puts Cu's and Ag's filled d levels too high, so such a compound's gap is typically 0.8 to 1.5 eV too narrow, and can close."], "caution": "Some of these results are doubtful; see the notes after them.", "structure": {"cell": {"a": 18.804, "b": 5.377, "c": 12.987, "beta": 112.18}, "sites": [["Ag", "8f", 0.0014, 0.0222, 0.3887], ["Ag", "8f", 0.2002, 0.019, 0.457], ["Ag", "8f", 0.2069, 0.0181, 0.2021], ["V", "8f", 0.0912, 0.465, 0.7704], ["As", "8f", 0.1203, 0.5003, 0.5386], ["O", "4e", 0, 0.3753, 0.25], ["O", "8f", 0.0676, 0.4118, 0.1136], ["O", "8f", 0.0881, 0.3419, 0.9159], ["O", "8f", 0.1028, 0.1706, 0.7386], ["O", "8f", 0.1154, 0.1886, 0.5193], ["O", "8f", 0.1741, 0.3873, 0.3245], ["O", "8f", 0.2119, 0.4017, 0.1084]], "relaxed_in": "r²SCAN", "starting_structure": "a calculated one from the Materials Project"}, "values": {"electron_mass_mₑ": 3.2, "electron_masses_by_direction_mₑ": {"at 14° from [10−1]": 1.9, "along b": 4.4, "at 8° from [101]": 5.6}, "electron_density_of_states_mass_mₑ": 4.3, "effective_density_of_conduction_states_at_300_K_per_cm3": 2.3e+20, "conduction_bottom_at": "zone-boundary point k = (1, 0, 0)", "distance_to_the_next_conduction_band_eV": 0.0, "hole_mass_mₑ": 14, "hole_masses_by_direction_mₑ": {"along a": 8.7, "along b": 14, "normal to the ab plane": 36}, "hole_density_of_states_mass_mₑ": 9.0, "effective_density_of_valence_states_at_300_K_per_cm3": 6.8e+20, "valence_top_at": "Γ", "distance_to_the_next_valence_band_eV": 0.0}, "ground_state": {"method": "r²SCAN", "program": "dft", "energy_above_hull_meV_per_atom": 4, "magnetic_order": "none"}, "notes_on_the_results": {"notes": ["The conduction band comes within 0.02 eV of its bottom at Γ too.", "The gap of these bands, 1.48 eV, is well under HSE06's with spin–orbit coupling, 2.62, so their edges may be other states than the real ones, or have other shapes."], "on_the_method": {"known_error": "We have no test on bands as narrow as its electrons' and holes', whose masses depend strongly on the functional, and whose real carriers often hop as small polarons."}}, "run_times": {"this_property": ["r²SCAN single point with band energies, 7 runs (46 atoms, 20 k-points): from 14 s (bands at 1 k-point) to 2.5 min (bands at 320 k-points) on 16 vCPUs (AMD EPYC), summing to 10 min.", "BoltzTraP2, band interpolation and Boltzmann transport (46 atoms, 12 bands, 518 irreducible k-points): 27 s on 4 vCPUs (AMD EPYC).", "Together these used 2.7 vCPU-hours."]}}